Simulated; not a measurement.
{"formula": "CaRh2Cu4", "space_group": "I4/mmm", "property": "magnetic ground state among collinear orders", "method": {"name": "r²SCAN", "program": "dft", "known_error": "On metals with no moment on V to Ni or in an f shell in our tests, it told rightly whether a magnet has a net moment or is an antiferromagnet in 4 of 7, gave moments to 7 of 18 that have no magnetic order, and made weak magnets' moments several times too large. Its competing phases and elements may have used any of our builds. Put on one zero, their energies agreed within 0.13 meV per atom in nine of ten, but about one magnetic run in fifty ended in another state."}, "notes": ["The moments are spins alone, and a site's is that within a sphere whose radius is about 0.4 of its atom's shortest bond.", "r²SCAN can give a metal moments that are too large, or that the real one lacks, and can choose the wrong order."], "caution": "Some of these results are doubtful; see the notes after them.", "structure": {"cell": {"a": 6.349, "c": 5.06}, "sites": [["Ca", "2a", 0, 0, 0], ["Rh", "4d", 0, 0.5, 0.25], ["Cu", "8h", 0.3057, 0.3057, 0]], "relaxed_in": "r²SCAN", "starting_structure": "a calculated one from the Alexandria database"}, "values": {"magnetic_order": "ferromagnetic", "kind_of_order_is_decided_in_this_method": true, "net_moment_μB_per_formula_unit": 1.12, "magnetisation_T": 0.13, "site_moments_μB": {"Rh": 0.54}, "spin_polarisation_at_fermi_level_percent": -4, "list_of_orders": [{"order": "parallel spins", "energy_meV_per_magnetic_atom": 0}, {"order": "spins opposed in half of the Rh–Rh pairs at 4.50 Å", "energy_meV_per_magnetic_atom": 4.4}, {"order": "spins opposed in 3/4 of the Rh–Rh pairs at 4.50 Å", "energy_meV_per_magnetic_atom": 10.6}, {"order": "spins opposed in all of the Rh–Rh pairs at 4.50 Å (0.4 μB on Rh)", "energy_meV_per_magnetic_atom": 21}]}, "ground_state": {"method": "r²SCAN", "program": "dft", "energy_above_hull_meV_per_atom": 80}, "notes_on_the_results": {"notes": ["By their coarse meshes of k-points, the list's energies can be several meV off.", "The polarisation is averaged over about 0.1 eV, and is negative since it favours the minority spin.", "This is the lowest state found from 12 collinear starts. The list's distances and energies, per Rh, are from rougher runs with fewer k-points, on the structure relaxed from parallel spins. With the two compared states relaxed and with the full k-points, the best other state lies 5.2 meV per Rh higher. The list leaves out the state without moments, which lies at +32.", "The ground state leaves out spin–orbit coupling, which is strong on Rh, and can change or remove the moments, and with them the order and any gap."]}}